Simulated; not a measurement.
{"title": "A matched pair for the selective deposition of HfO₂: HfCl₄, with no inhibitor, on nitrided Si and on SiO₂", "precursor": "HfCl₄ [hafnium tetrachloride]", "series": ["Selective deposition: HfCl₄ [hafnium tetrachloride], with no inhibitor, on two surfaces. The first is each member in turn, and the second is amorphous SiO₂ with 4.1 OH per nm²", "Selective deposition: each precursor, with no inhibitor, on two surfaces. The first is Si(100)-(2×1), with one NH₂ and one H on each dimer, and every NH₂ on the same side of the row, and the second is amorphous SiO₂ with 4.1 OH per nm²"], "method": "Plane-wave PAW DFT, on periodic slabs. Learned potentials quenched any glass and proposed the poses and paths, and r²SCAN+rVV10 refined the lowest, so it gives the structures, bond lengths and charges. The other functionals' energies are single points on those structures, with hybrids only where the slab has a gap. A lower pose or path may exist, and only a few sorts of first reaction were searched.", "known_errors": "Such calculations failed our test of whether they predict a measured selectivity. A kinetic rule, which we fixed beforehand, turned their energies into a call of growth on one surface, on the other, or with no selectivity. It was right for 22 of 50 published cases (44%), where always saying “no selectivity” is right for 25. Of the 25 selective cases it got 6 and had 3 backwards, and it called 9 of the other 25 selective. Where all the functionals agreed it was right for 19 of 38. On 24 further cases it got 11, as does that same guess. This tests the slabs, the energies and that rule together, and says nothing of any one energy's accuracy. The simpler comparisons of rates that are given here weren't tested themselves, and neither they nor the methods' agreement should be read as a forecast of whether or where a film grows. Each surface is one small, ideal patch, which is taken to stay as it is. A rate is that of the most reactive site that was found, however scarce, so a face with few such sites can seem as reactive as one with many. Steps, grain boundaries, dirt, later reactions, the precursor's decomposition in the gas and the growth of nuclei are left out, so a ratio of first steps' rates isn't a film's selectivity. This method's transition states missed our check against measurements: r²SCAN+rVV10 put 18 of 19, mostly of small molecules on silicon and metals, lower against the gas than experiments do, and was off by 0.38 eV on average (76% of their mean size, or 3.7 decades in a rate at 250 °C), and rev-vdW-DF2 by 0.30 eV (59%). A second check judged r²SCAN+rVV10's mean errors by pass marks that we fixed beforehand. Its measurements are mostly of small molecules, and its desorptions mostly of weakly bound ones, near 200 K. The 55 free-energy barriers to desorption from metals were 22% off, mostly too high, which passes, but is no better than guessing one value for all (rev-vdW-DF2 was 30% off, mostly too low, and misses). Without Au and Ag r²SCAN+rVV10's error is 32%, which would miss. The 31 on bare oxides and graphite were 18% off, which passes (rev-vdW-DF2 was 29% off, and misses). The 20 prefactors of desorption were 1.5 decades off, mostly too high, which only just passes, but is no better than guessing one value for all. The 16 free-energy barriers to a first reaction on metals were 26% off, mostly too low, which misses (rev-vdW-DF2 was 26% off, mostly too low, and misses). The 14 free-energy barriers to a layer's decomposition on metals were 51% off, mostly too high, which misses, and is no better than guessing one value for all (rev-vdW-DF2 was 50% off, and misses). The worst was four times too high, in a perfect layer that left its fragments no free site, and 3 more layers gave no value. The 10 chances that a precursor reacts at a collision were 4.2 decades off, too high in 8, which misses, and is no better than guessing one value for all (rev-vdW-DF2 was 4.0 decades off, too high in 8, and misses). About half of those references are our estimates from the dose that saturates a face, whereas the calculation is for its best site. The 12 chances that H₂ or CH₄ reacts at a collision with a metal were 1.6 decades off, too high in 12, which passes (rev-vdW-DF2 was 1.0 decades off, too high in 10, and passes). The 43 full layers' densities were 27% off, which misses. On metals the outcome was right for 42 of 43 molecules that react on heating, and 18 of 27 that leave whole, which misses. Another 5 of its slowest cases hadn't ended. No rate was checked for a precursor of Mo, Ru or Hf, on a native oxide, or for any precursor on a layer. The SiO₂ slab isn't in its lowest form. The values here count from the slab as it was prepared, unless they say otherwise.", "definitions": "Energies are electronic ones, in eV, with no zero-point term. A binding energy, a top and a reaction energy count from the surface and the molecule apart, and are negative where they lie lower. A reaction's top is its highest saddle, or what stands in for one, and its products may lie higher still. Its barrier is that top above the whole molecule's bound state, as it's given. No barrier was searched between that state and the gas or a path's start, so the desorption barrier is taken as the binding's size. A reaction's values are those of the site where its path was followed, and its product may lie lower at another. A table of the fastest reaction's rates takes each method's own fastest at each temperature. A star marks what is bound to the surface, and ·H a molecule or ligand that has taken up a hydrogen.", "rates": {"about": "Rates are by transition-state theory, from each named method's energies on r²SCAN+rVV10's structures, with a value for each temperature. The spread is the range of the methods' logarithms. rev-vdW-DF2 and optB88-vdW are close kin, so their agreement shows little. Gases are ideal, with their translation, rigid rotation, symmetry number and spin. Calculated vibrations are r²SCAN+rVV10's harmonic ones, of the whole molecule and of the surface's light atoms that it engages. A small imaginary one counts as real, and any under 50 cm⁻¹ is raised to that. Estimated vibrations come from a rule of ours, which turns a gas's rigid motions into soft vibrations and is fitted to calculated ones, so their prefactors are only typical ones. On 919 calculated states, most of them outside that fit, it misses the free energy's thermal part by 12% on average (about 13-fold in a rate at 280 °C), and by far more with bulky ligands, so it's shifted to match a like calculated state where there is one. Every site is taken to cover 0.2 nm², to match the calculated one, to ignore its neighbours and to trap each molecule that strikes it while it's empty. Desorption follows from that by detailed balance. “At once” marks a constant over kT/h, about 10¹³ s⁻¹, where this theory fails and no spread is given. A reaction's rate is how fast an unreacted site is converted for good, if that were its only reaction. A product can fall back until its by-product leaves, or until a further step uses it up, which is assumed to take a second. Only the time that a site spends unreacted is counted, so a rate can exceed that step's. The rate includes the wait for a molecule, so it can't exceed the collisions, and methods that all reach that limit may still differ on the barrier. Tunnelling, other conformers and a weakly bound molecule's free gliding are left out, so the spread isn't the whole error. These are single steps on an ideal face, and not rates of growth.", "celsius": [150, 250, 350], "pressures_Pa": {"precursor": 10}}, "surfaces": {"nitrided Si": {"is": "Si(100)-(2×1), with one NH₂ and one H on each dimer, and every NH₂ on the same side of the row", "slab's_band_edges_from_the_vacuum_eV": {"r²SCAN+rVV10": {"highest_filled": -4.52, "lowest_empty": -3.01}, "HSE06-D3(BJ)": {"highest_filled": -4.82, "lowest_empty": -2.85}}}, "SiO₂": {"is": "amorphous SiO₂ with 4.1 OH per nm²", "note": "This is one patch of 1.5 nm² of one glass, whose sites differ from each other and from other patches'. It has strained small rings, and hollows about 5 Å deep.", "slab's_band_edges_from_the_vacuum_eV": {"r²SCAN+rVV10": {"highest_filled": -8.15, "lowest_empty": -1.93}, "HSE06-D3(BJ)": {"highest_filled": -9.09, "lowest_empty": -1.75}}}}, "precursor_on_the_clean_surfaces": {"nitrided Si": {"cell": "1.18 nm², 88 atoms before the gas, 2×2 k-points and 510 eV", "whole_molecule": {"held_by": "2 bonds between its Hf and the face's N", "shortest_distances_Å": {"its Hf to the face's N": 2.41}, "its_most_stretched_bond": "Hf–Cl, by 5%", "binding_energy_eV": {"r²SCAN+rVV10": -1.83, "rev-vdW-DF2": -1.6, "optB88-vdW": -1.76, "HSE06-D3(BJ)": -2.0, "ωB97M-V": -2.06, "spread": "0.46 eV (25%)"}, "vibrations": "calculated", "desorption": {"log10_prefactor_per_second_at_250_C": 18.4, "log10_rate_constant_per_second": {"r²SCAN+rVV10": [-1.7, 2.1, 4.7], "rev-vdW-DF2": [1.0, 4.3, 6.6], "optB88-vdW": [-1.0, 2.7, 5.2], "HSE06-D3(BJ)": [-3.8, 0.4, 3.3], "ωB97M-V": [-4.5, -0.1, 2.8], "spread": [5.5, 4.4, 3.8]}}}, "fastest_reaction_by_r²SCAN+rVV10_at_250_C": {"equation": "N–H* + HfCl₄ → N–HfCl₃* + HCl (one of its paths)", "doubts": ["Some of these results are doubtful; see the notes after them."], "sort": "exchange of its Cl with the face's N–H", "lengths_at_its_top_Å": {"N–H, parting": 2.49, "Hf–Cl, parting": 4.37, "Hf–N, forming": 2.01}, "barrier_eV": {"r²SCAN+rVV10": 1.47, "rev-vdW-DF2": 1.33, "optB88-vdW": 1.35, "HSE06-D3(BJ)": 1.42, "ωB97M-V": 1.54, "spread": "0.21 eV (14%)"}, "top_eV": {"r²SCAN+rVV10": -0.36, "rev-vdW-DF2": -0.27, "optB88-vdW": -0.42, "HSE06-D3(BJ)": -0.59, "ωB97M-V": -0.52, "spread": "0.32 eV (89%)"}, "desorption_barrier_of_the_by_product_eV": {"r²SCAN+rVV10": 0.37, "rev-vdW-DF2": 0.34, "optB88-vdW": 0.39, "HSE06-D3(BJ)": 0.39, "ωB97M-V": 0.36, "spread": "0.05 eV (14%)"}, "vibrations": "calculated", "log10_prefactor_per_second_at_250_C": 14.5, "notes_on_the_results": {"doubts": ["Its saddle is very loose, or another motion's."]}}, "log10_rate_of_the_fastest_reaction_per_site_per_second": {"r²SCAN+rVV10": [-3.1, 0.5, 2.2], "rev-vdW-DF2": [-1.2, 1.6, 1.7], "optB88-vdW": [-2.0, 1.4, 2.5], "HSE06-D3(BJ)": [-2.7, 0.9, 3.1], "ωB97M-V": [-3.9, -0.1, 2.3], "spread": [2.7, 1.7, 1.4]}, "other_reactions": [{"equation": "N–H* + HfCl₄ → N–HfCl₃* + HCl (one of its paths)", "r²SCAN+rVV10": {"top_eV": -0.63}, "notes_on_the_results": {"doubts": ["At its path's end the HCl has given its proton to another atom, so its desorption energy includes its forming again."]}}, {"equation": "Si–H* + HfCl₄ → Si–HfCl₃* + HCl", "r²SCAN+rVV10": {"top_eV": 0.51, "the_same_with_the_product_settled_to_a_lower_form_which_the_rates_do_not_use_eV": 0.63}}]}, "SiO₂": {"cell": "1.45 nm², 101 atoms before the gas, 1×1 k-points and 540 eV", "whole_molecule": {"held_by": "2 bonds between its Hf and the face's O and 2 hydrogen bonds between its Cl and the face's H", "shortest_distances_Å": {"its Hf to the face's O": 2.32, "its Cl to the face's H": 2.36}, "its_most_stretched_bond": "Hf–Cl, by 6%", "bader_charge_of_the_bound_molecule_e": -0.04, "binding_energy_eV": {"r²SCAN+rVV10": -1.32, "rev-vdW-DF2": -1.03, "optB88-vdW": -1.28, "HSE06-D3(BJ)": -1.36, "ωB97M-V": -1.44, "spread": "0.41 eV (31%)"}, "vibrations": "calculated", "desorption": {"log10_prefactor_per_second_at_250_C": 17.4, "log10_rate_constant_per_second": {"r²SCAN+rVV10": [3.0, 5.7, 7.6], "rev-vdW-DF2": [6.4, 8.5, 9.9], "optB88-vdW": [3.5, 6.2, 8.0], "HSE06-D3(BJ)": [2.5, 5.4, 7.3], "ωB97M-V": [1.6, 4.6, 6.7], "spread": [4.8, 3.9, 3.2]}}}, "fastest_reaction_by_r²SCAN+rVV10_at_250_C": {"equation": "O–H* + HfCl₄ → O–HfCl₃* + HCl", "sort": "exchange of its Cl with the face's O–H", "lengths_at_its_top_Å": {"O–H, parting": 1.39, "H–Cl, forming": 1.43, "Hf–O, forming": 2.1}, "barrier_eV": {"r²SCAN+rVV10": 0.59, "rev-vdW-DF2": 0.57, "optB88-vdW": 0.59, "HSE06-D3(BJ)": 0.63, "ωB97M-V": 0.72, "spread": "0.15 eV (25%)"}, "top_eV": {"r²SCAN+rVV10": -0.73, "rev-vdW-DF2": -0.47, "optB88-vdW": -0.69, "HSE06-D3(BJ)": -0.73, "ωB97M-V": -0.72, "spread": "0.26 eV (36%)"}, "desorption_barrier_of_the_by_product_eV": {"r²SCAN+rVV10": 0.5, "rev-vdW-DF2": 0.4, "optB88-vdW": 0.49, "HSE06-D3(BJ)": 0.43, "ωB97M-V": 0.49, "spread": "0.10 eV (20%)"}, "vibrations": "calculated", "log10_prefactor_per_second_at_250_C": 12.5}, "log10_rate_of_the_fastest_reaction_per_site_per_second": {"r²SCAN+rVV10": [4.2, 4.1, 4.0], "rev-vdW-DF2": [4.1, 3.7, 3.1], "optB88-vdW": [4.2, 4.1, 4.0], "HSE06-D3(BJ)": [4.2, 4.1, 4.0], "ωB97M-V": [4.1, 4.1, 4.0], "spread": [0.1, 0.4, 0.9]}}}, "comparison": {"about": "These are calculated steps on ideal slabs, and no forecast of whether or where a film grows, even where the methods agree. A rule that we built on such steps called 22 of 50 published cases of selective deposition rightly (44%), where always saying “no selectivity” gets 25. What follows comes from the same states as the rates above. The precursor's uptake is how often an empty site gains it for at least a second. Where the bound molecule stays that long, every collision is assumed to count, less any that a calculated saddle before that state turns back. Otherwise it's the collisions times the chance of its likeliest reaction that leaves its central atom there. It has a range where a product can fall back or carry that atom off, or where the whole molecule, if it ignored its neighbours, would fill most sites but leaves within a second, as the further step that uses that state up takes a second or no time. Where r²SCAN+rVV10 has a by-product leave within that second, its calculated exit is the further step, and gives no range.", "log10_of_the_precursor's_uptake_on_nitrided Si_over_that_on_SiO₂": {"r²SCAN+rVV10": [0.0, "-1.6 to 0.0", -1.8], "rev-vdW-DF2": ["-2.1 to 0.1", -1.8, -1.4], "optB88-vdW": [0.0, "-1.3 to 0.0", -1.4], "HSE06-D3(BJ)": [0.0, -0.1, -0.3], "ωB97M-V": [0.0, 0.0, -0.5], "spread": [2.1, 1.8, 1.5]}, "at_250_C": "By r²SCAN+rVV10, on nitrided Si the precursor is taken up by reacting (N–H* + HfCl₄ → N–HfCl₃* + HCl (one of its paths)), at about 10^2 s⁻¹, or at about 10^4 s⁻¹ if the whole molecule, which fills most sites but leaves within a second, is used up at once. On nitrided Si that uptake is an empty site's, but most sites hold the whole molecule, and so react at about 10^1 s⁻¹. On nitrided Si that reaction may have an easier way than the one that is given, so the rate may be too low. On SiO₂ the precursor is taken up by reacting (O–H* + HfCl₄ → O–HfCl₃* + HCl), at about 10^4 s⁻¹. Its calculated uptake is left undecided between the two by r²SCAN+rVV10 and optB88-vdW, but at least tenfold faster on SiO₂ by rev-vdW-DF2, but within tenfold on the two by HSE06-D3(BJ) and ωB97M-V. It's over 1 s⁻¹ on both by all 5 methods."}, "run_times": {"about": "Measured hours of all the calculations that this pair draws on, most of which other records share. A card is a GPU.", "programs": ["dft", "dft", "PET-MAD-S 1.6.0", "simple-dftd3 1.7"], "r²SCAN+rVV10": {"core_hours": 151.76}, "rev-vdW-DF2": {"core_hours": 11.62}, "optB88-vdW": {"core_hours": 10.02}, "HSE06-D3(BJ)": {"core_hours": 50.61, "card_hours": 0.02}, "ωB97M-V": {"core_hours": 160.55, "card_hours": 0.05}, "searches, and other runs": {"core_hours": 60.32, "card_hours": 0.12}}}